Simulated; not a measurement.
{"series": "the N vacancy in a stack of SiO₂ on the polar faces of GaN, by its depth at interface 2, the N face, (000-1), of GaN under SiO₂", "what_changes": "its depth, and with it the local bonds and strain, and the potential of any built-in field, which in a glass is an accident of this small cell", "about": "These values are gathered from the members' own records, and the series may have further members that aren't given here. A pair of members is compared in the methods that have both. The methods disagree on it if two put it in opposite orders, each by more than any stated margin, and it's otherwise too close to tell if one is within that margin. Signs are counted likewise. A percentage is null where the mean size is within the margin. Agreement between methods doesn't show that they're right.", "quantities": [{"quantity": "the level +3/+2, in eV over the valence edge of GaN", "methods_and_checks": ["Plane-wave PAW DFT, with waves that fade out about a cutoff of 510 eV and end at 561, the one k-point (¼, ¼, ¼) and 0.01 eV of Gaussian smearing. The meta-GGA r²SCAN and the screened hybrid HSE06 each relaxed all the atoms, at a fixed lattice. Each cell is a periodic stack of 200 to 350 atoms or so, and a charge's images are corrected for in a model of layered dielectrics. Each charge has the lowest form that a search found near that site with the charge kept at the defect. Where a level lies outside the stack's gap, one of its charges is only metastable, and may lie several eV over a form that gives its carrier to the bands. A layer's band edges are calculated apart, in the same functional on a k-mesh, and lined up by the potential at its inner atoms. They are the bulk material's, and lack a thin layer's confinement, though a monolayer's are those of the lone sheet. A crystal's have r²SCAN's shift from spin–orbit coupling, which nothing else has, and a glass's lie in the tails of its bands. Against 10 measured levels of dangling bonds at Si and SiC under SiO₂, HSE06 was 0.58 eV off on average (28% of the gap). That failed our check, as it did no better between like cases than predicting no change. On Si its +1/0 levels were on average 0.31 eV too low (28%), and its 0/−1 levels 0.13 eV too high (12%). On SiC those of a C adatom over a second-layer C, which may not be the measured centre, were 2.01 eV too high (62%). On the hollow site, which was tried afterwards, its +1/0 level was 0.43 eV too low (13%), and its 0/−1 level 0.92 eV too high (28%). Against 46 measured levels of main-group defects in bulk crystals, placed in the middle of such stacks' channels, HSE06 gave a value for 43, and was 0.13 eV off on average (7% of the gap). That missed our marks, but beat predicting no change between like cases. Against 24 measured levels of transition metals placed likewise, HSE06 was 0.18 eV off on average (13% of the gap). That passed our check. Against 9 measured levels in insulators, which are less surely assigned, HSE06 gave a value for 7, and was 0.54 eV off on average (8% of the insulator's calculated gap), mostly too low. That missed our marks, but beat predicting no change between like cases. Against 36 measured valence offsets at insulators, HSE06 was 0.73 eV off on average (36% of their size), mostly too low. That missed our marks, but beat predicting no change between like cases. HSE06's isotropic hyperfine couplings were a median of 22% from 9 measured ones. That missed our marks, but beat predicting no change between like cases."], "members": [{"member": "0.7 Å into the GaN from interface 2, the N face, (000-1), of GaN under SiO₂ (at N11, which was bonded to three Ga and one Si)", "note": "In HSE06 these two charges are never the lowest together. In HSE06's charge +3, +2 and +1 a neighbouring O has moved into the vacant site and left its own, which makes another defect. So a level between such a charge and another joins two different defects. In HSE06 these atoms have left their sites in the clean stack, by up to 1.8 Å: in charge +3, O255. The energies and levels of such a charge include that rearrangement. In charge 0 the atoms ended in different forms in HSE06 and r²SCAN, so part of their difference is one of structure.", "HSE06": 2.23, "HISS": 2.6, "TASK": 2.0, "r²SCAN": 1.6}, {"member": "3.2 Å into the GaN from interface 2, the N face, (000-1), of GaN under SiO₂ (at N39, which was bonded to four Ga)", "note": "In HSE06 these two charges are never the lowest together.", "HSE06": 0.69, "HISS": 1.06, "TASK": 0.24, "r²SCAN": 0.09}, {"member": "5.9 Å into the GaN from interface 2, the N face, (000-1), of GaN under SiO₂ (at N71, which was bonded to four Ga)", "note": "In HSE06 these two charges are never the lowest together.", "HSE06": 0.36, "HISS": 0.74, "TASK": -0.07, "r²SCAN": -0.21}], "agreement": {"margin": 0.05, "HISS against HSE06": {"on_each_member's_sign": {"agree": 3, "disagree": 0}, "on_each_pair's_order": {"agree": 3, "disagree": 0}, "mean_difference": 0.373, "mean_absolute_difference_as_percent_of_the_mean_size": 34.1, "mean_absolute_difference_in_changes_between_members_as_percent_of_their_mean_size": 0.5}, "TASK against HSE06": {"on_each_member's_sign": {"agree": 2, "disagree": 1}, "on_each_pair's_order": {"agree": 3, "disagree": 0}, "mean_difference": -0.37, "mean_absolute_difference_as_percent_of_the_mean_size": 33.8, "mean_absolute_difference_in_changes_between_members_as_percent_of_their_mean_size": 11.8}, "r²SCAN against HSE06": {"on_each_member's_sign": {"agree": 2, "disagree": 1}, "on_each_pair's_order": {"agree": 3, "disagree": 0}, "mean_difference": -0.6, "mean_absolute_difference_as_percent_of_the_mean_size": 54.9, "mean_absolute_difference_in_changes_between_members_as_percent_of_their_mean_size": 3.2}}}, {"quantity": "the level +3/+1, in eV over the valence edge of GaN", "methods_and_checks": ["Plane-wave PAW DFT, with waves that fade out about a cutoff of 510 eV and end at 561, the one k-point (¼, ¼, ¼) and 0.01 eV of Gaussian smearing. The meta-GGA r²SCAN and the screened hybrid HSE06 each relaxed all the atoms, at a fixed lattice. Each cell is a periodic stack of 200 to 350 atoms or so, and a charge's images are corrected for in a model of layered dielectrics. Each charge has the lowest form that a search found near that site with the charge kept at the defect. Where a level lies outside the stack's gap, one of its charges is only metastable, and may lie several eV over a form that gives its carrier to the bands. A layer's band edges are calculated apart, in the same functional on a k-mesh, and lined up by the potential at its inner atoms. They are the bulk material's, and lack a thin layer's confinement, though a monolayer's are those of the lone sheet. A crystal's have r²SCAN's shift from spin–orbit coupling, which nothing else has, and a glass's lie in the tails of its bands. Against 10 measured levels of dangling bonds at Si and SiC under SiO₂, HSE06 was 0.58 eV off on average (28% of the gap). That failed our check, as it did no better between like cases than predicting no change. On Si its +1/0 levels were on average 0.31 eV too low (28%), and its 0/−1 levels 0.13 eV too high (12%). On SiC those of a C adatom over a second-layer C, which may not be the measured centre, were 2.01 eV too high (62%). On the hollow site, which was tried afterwards, its +1/0 level was 0.43 eV too low (13%), and its 0/−1 level 0.92 eV too high (28%). Against 46 measured levels of main-group defects in bulk crystals, placed in the middle of such stacks' channels, HSE06 gave a value for 43, and was 0.13 eV off on average (7% of the gap). That missed our marks, but beat predicting no change between like cases. Against 24 measured levels of transition metals placed likewise, HSE06 was 0.18 eV off on average (13% of the gap). That passed our check. Against 9 measured levels in insulators, which are less surely assigned, HSE06 gave a value for 7, and was 0.54 eV off on average (8% of the insulator's calculated gap), mostly too low. That missed our marks, but beat predicting no change between like cases. Against 36 measured valence offsets at insulators, HSE06 was 0.73 eV off on average (36% of their size), mostly too low. That missed our marks, but beat predicting no change between like cases. HSE06's isotropic hyperfine couplings were a median of 22% from 9 measured ones. That missed our marks, but beat predicting no change between like cases."], "members": [{"member": "0.7 Å into the GaN from interface 2, the N face, (000-1), of GaN under SiO₂ (at N11, which was bonded to three Ga and one Si)", "note": "In HSE06's charge +3, +2 and +1 a neighbouring O has moved into the vacant site and left its own, which makes another defect. So a level between such a charge and another joins two different defects. In HSE06 these atoms have left their sites in the clean stack, by up to 1.8 Å: in charge +3, O255. The energies and levels of such a charge include that rearrangement. In charge 0 the atoms ended in different forms in HSE06 and r²SCAN, so part of their difference is one of structure.", "HSE06": 1.27, "HISS": 1.56, "TASK": 0.99, "r²SCAN": 0.7}, {"member": "3.2 Å into the GaN from interface 2, the N face, (000-1), of GaN under SiO₂ (at N39, which was bonded to four Ga)", "HSE06": 0.6, "HISS": 0.97, "TASK": 0.25, "r²SCAN": 0.02}, {"member": "5.9 Å into the GaN from interface 2, the N face, (000-1), of GaN under SiO₂ (at N71, which was bonded to four Ga)", "HSE06": 0.35, "HISS": 0.74, "TASK": -0.11, "r²SCAN": -0.2}], "agreement": {"margin": 0.05, "HISS against HSE06": {"on_each_member's_sign": {"agree": 3, "disagree": 0}, "on_each_pair's_order": {"agree": 3, "disagree": 0}, "mean_difference": 0.35, "mean_absolute_difference_as_percent_of_the_mean_size": 47.3, "mean_absolute_difference_in_changes_between_members_as_percent_of_their_mean_size": 10.9}, "TASK against HSE06": {"on_each_member's_sign": {"agree": 2, "disagree": 1}, "on_each_pair's_order": {"agree": 3, "disagree": 0}, "mean_difference": -0.363, "mean_absolute_difference_as_percent_of_the_mean_size": 49.1, "mean_absolute_difference_in_changes_between_members_as_percent_of_their_mean_size": 19.6}, "r²SCAN against HSE06": {"on_each_member's_sign": {"agree": 1, "disagree": 1, "too_close_to_tell": 1}, "on_each_pair's_order": {"agree": 3, "disagree": 0}, "mean_difference": -0.567, "mean_absolute_difference_as_percent_of_the_mean_size": 76.6, "mean_absolute_difference_in_changes_between_members_as_percent_of_their_mean_size": 3.3}}}, {"quantity": "the level +2/+1, in eV over the valence edge of GaN", "methods_and_checks": ["Plane-wave PAW DFT, with waves that fade out about a cutoff of 510 eV and end at 561, the one k-point (¼, ¼, ¼) and 0.01 eV of Gaussian smearing. The meta-GGA r²SCAN and the screened hybrid HSE06 each relaxed all the atoms, at a fixed lattice. Each cell is a periodic stack of 200 to 350 atoms or so, and a charge's images are corrected for in a model of layered dielectrics. Each charge has the lowest form that a search found near that site with the charge kept at the defect. Where a level lies outside the stack's gap, one of its charges is only metastable, and may lie several eV over a form that gives its carrier to the bands. A layer's band edges are calculated apart, in the same functional on a k-mesh, and lined up by the potential at its inner atoms. They are the bulk material's, and lack a thin layer's confinement, though a monolayer's are those of the lone sheet. A crystal's have r²SCAN's shift from spin–orbit coupling, which nothing else has, and a glass's lie in the tails of its bands. Against 10 measured levels of dangling bonds at Si and SiC under SiO₂, HSE06 was 0.58 eV off on average (28% of the gap). That failed our check, as it did no better between like cases than predicting no change. On Si its +1/0 levels were on average 0.31 eV too low (28%), and its 0/−1 levels 0.13 eV too high (12%). On SiC those of a C adatom over a second-layer C, which may not be the measured centre, were 2.01 eV too high (62%). On the hollow site, which was tried afterwards, its +1/0 level was 0.43 eV too low (13%), and its 0/−1 level 0.92 eV too high (28%). Against 46 measured levels of main-group defects in bulk crystals, placed in the middle of such stacks' channels, HSE06 gave a value for 43, and was 0.13 eV off on average (7% of the gap). That missed our marks, but beat predicting no change between like cases. Against 24 measured levels of transition metals placed likewise, HSE06 was 0.18 eV off on average (13% of the gap). That passed our check. Against 9 measured levels in insulators, which are less surely assigned, HSE06 gave a value for 7, and was 0.54 eV off on average (8% of the insulator's calculated gap), mostly too low. That missed our marks, but beat predicting no change between like cases. Against 36 measured valence offsets at insulators, HSE06 was 0.73 eV off on average (36% of their size), mostly too low. That missed our marks, but beat predicting no change between like cases. HSE06's isotropic hyperfine couplings were a median of 22% from 9 measured ones. That missed our marks, but beat predicting no change between like cases."], "members": [{"member": "0.7 Å into the GaN from interface 2, the N face, (000-1), of GaN under SiO₂ (at N11, which was bonded to three Ga and one Si)", "note": "In HSE06 these two charges are never the lowest together. In HSE06's charge +3, +2 and +1 a neighbouring O has moved into the vacant site and left its own, which makes another defect. So a level between such a charge and another joins two different defects. In HSE06 these atoms have left their sites in the clean stack, by up to 1.8 Å: in charge +3, O255. The energies and levels of such a charge include that rearrangement. In charge 0 the atoms ended in different forms in HSE06 and r²SCAN, so part of their difference is one of structure.", "HSE06": 0.3, "HISS": 0.51, "TASK": -0.02, "r²SCAN": -0.19}, {"member": "3.2 Å into the GaN from interface 2, the N face, (000-1), of GaN under SiO₂ (at N39, which was bonded to four Ga)", "note": "In HSE06 these two charges are never the lowest together.", "HSE06": 0.5, "HISS": 0.87, "TASK": 0.25, "r²SCAN": -0.05}, {"member": "5.9 Å into the GaN from interface 2, the N face, (000-1), of GaN under SiO₂ (at N71, which was bonded to four Ga)", "note": "In HSE06 these two charges are never the lowest together.", "HSE06": 0.34, "HISS": 0.73, "TASK": -0.16, "r²SCAN": -0.18}], "agreement": {"margin": 0.05, "HISS against HSE06": {"on_each_member's_sign": {"agree": 3, "disagree": 0}, "on_each_pair's_order": {"agree": 2, "disagree": 0, "too_close_to_tell": 1}, "mean_difference": 0.323, "mean_absolute_difference_as_percent_of_the_mean_size": 85.1, "mean_absolute_difference_in_changes_between_members_as_percent_of_their_mean_size": 90.0}, "TASK against HSE06": {"on_each_member's_sign": {"agree": 1, "disagree": 1, "too_close_to_tell": 1}, "on_each_pair's_order": {"agree": 2, "disagree": 0, "too_close_to_tell": 1}, "mean_difference": -0.357, "mean_absolute_difference_as_percent_of_the_mean_size": 93.9, "mean_absolute_difference_in_changes_between_members_as_percent_of_their_mean_size": 125.0}, "r²SCAN against HSE06": {"on_each_member's_sign": {"agree": 0, "disagree": 2, "too_close_to_tell": 1}, "on_each_pair's_order": {"agree": 2, "disagree": 0, "too_close_to_tell": 1}, "mean_difference": -0.52, "mean_absolute_difference_as_percent_of_the_mean_size": 136.8, "mean_absolute_difference_in_changes_between_members_as_percent_of_their_mean_size": 30.0}}}, {"quantity": "the level +1/0, in eV over the valence edge of GaN", "methods_and_checks": ["Plane-wave PAW DFT, with waves that fade out about a cutoff of 510 eV and end at 561, the one k-point (¼, ¼, ¼) and 0.01 eV of Gaussian smearing. The meta-GGA r²SCAN and the screened hybrid HSE06 each relaxed all the atoms, at a fixed lattice. Each cell is a periodic stack of 200 to 350 atoms or so, and a charge's images are corrected for in a model of layered dielectrics. Each charge has the lowest form that a search found near that site with the charge kept at the defect. Where a level lies outside the stack's gap, one of its charges is only metastable, and may lie several eV over a form that gives its carrier to the bands. A layer's band edges are calculated apart, in the same functional on a k-mesh, and lined up by the potential at its inner atoms. They are the bulk material's, and lack a thin layer's confinement, though a monolayer's are those of the lone sheet. A crystal's have r²SCAN's shift from spin–orbit coupling, which nothing else has, and a glass's lie in the tails of its bands. Against 10 measured levels of dangling bonds at Si and SiC under SiO₂, HSE06 was 0.58 eV off on average (28% of the gap). That failed our check, as it did no better between like cases than predicting no change. On Si its +1/0 levels were on average 0.31 eV too low (28%), and its 0/−1 levels 0.13 eV too high (12%). On SiC those of a C adatom over a second-layer C, which may not be the measured centre, were 2.01 eV too high (62%). On the hollow site, which was tried afterwards, its +1/0 level was 0.43 eV too low (13%), and its 0/−1 level 0.92 eV too high (28%). Against 46 measured levels of main-group defects in bulk crystals, placed in the middle of such stacks' channels, HSE06 gave a value for 43, and was 0.13 eV off on average (7% of the gap). That missed our marks, but beat predicting no change between like cases. Against 24 measured levels of transition metals placed likewise, HSE06 was 0.18 eV off on average (13% of the gap). That passed our check. Against 9 measured levels in insulators, which are less surely assigned, HSE06 gave a value for 7, and was 0.54 eV off on average (8% of the insulator's calculated gap), mostly too low. That missed our marks, but beat predicting no change between like cases. Against 36 measured valence offsets at insulators, HSE06 was 0.73 eV off on average (36% of their size), mostly too low. That missed our marks, but beat predicting no change between like cases. HSE06's isotropic hyperfine couplings were a median of 22% from 9 measured ones. That missed our marks, but beat predicting no change between like cases."], "members": [{"member": "0.7 Å into the GaN from interface 2, the N face, (000-1), of GaN under SiO₂ (at N11, which was bonded to three Ga and one Si)", "note": "In HSE06 these two charges are never the lowest together. In HSE06's charge +3, +2 and +1 a neighbouring O has moved into the vacant site and left its own, which makes another defect. So a level between such a charge and another joins two different defects. In HSE06 these atoms have left their sites in the clean stack, by up to 1.8 Å: in charge +3, O255. The energies and levels of such a charge include that rearrangement. In charge 0 the atoms ended in different forms in HSE06 and r²SCAN, so part of their difference is one of structure.", "HSE06": 4.38, "HISS": 4.85, "TASK": 4.03, "r²SCAN": 3.72}, {"member": "3.2 Å into the GaN from interface 2, the N face, (000-1), of GaN under SiO₂ (at N39, which was bonded to four Ga)", "note": "In HSE06 these two charges are never the lowest together.", "HSE06": 2.97, "HISS": 3.45, "TASK": 2.53, "r²SCAN": 2.3}, {"member": "5.9 Å into the GaN from interface 2, the N face, (000-1), of GaN under SiO₂ (at N71, which was bonded to four Ga)", "HSE06": 2.91, "HISS": 3.42, "TASK": 2.44, "r²SCAN": 2.24}], "agreement": {"margin": 0.05, "HISS against HSE06": {"on_each_member's_sign": {"agree": 3, "disagree": 0}, "on_each_pair's_order": {"agree": 2, "disagree": 0, "too_close_to_tell": 1}, "mean_difference": 0.487, "mean_absolute_difference_as_percent_of_the_mean_size": 14.2, "mean_absolute_difference_in_changes_between_members_as_percent_of_their_mean_size": 2.7}, "TASK against HSE06": {"on_each_member's_sign": {"agree": 3, "disagree": 0}, "on_each_pair's_order": {"agree": 3, "disagree": 0}, "mean_difference": -0.42, "mean_absolute_difference_as_percent_of_the_mean_size": 12.3, "mean_absolute_difference_in_changes_between_members_as_percent_of_their_mean_size": 8.2}, "r²SCAN against HSE06": {"on_each_member's_sign": {"agree": 3, "disagree": 0}, "on_each_pair's_order": {"agree": 3, "disagree": 0}, "mean_difference": -0.667, "mean_absolute_difference_as_percent_of_the_mean_size": 19.5, "mean_absolute_difference_in_changes_between_members_as_percent_of_their_mean_size": 0.7}}}, {"quantity": "the level +1/−1, in eV over the valence edge of GaN", "methods_and_checks": ["Plane-wave PAW DFT, with waves that fade out about a cutoff of 510 eV and end at 561, the one k-point (¼, ¼, ¼) and 0.01 eV of Gaussian smearing. The meta-GGA r²SCAN and the screened hybrid HSE06 each relaxed all the atoms, at a fixed lattice. Each cell is a periodic stack of 200 to 350 atoms or so, and a charge's images are corrected for in a model of layered dielectrics. Each charge has the lowest form that a search found near that site with the charge kept at the defect. Where a level lies outside the stack's gap, one of its charges is only metastable, and may lie several eV over a form that gives its carrier to the bands. A layer's band edges are calculated apart, in the same functional on a k-mesh, and lined up by the potential at its inner atoms. They are the bulk material's, and lack a thin layer's confinement, though a monolayer's are those of the lone sheet. A crystal's have r²SCAN's shift from spin–orbit coupling, which nothing else has, and a glass's lie in the tails of its bands. Against 10 measured levels of dangling bonds at Si and SiC under SiO₂, HSE06 was 0.58 eV off on average (28% of the gap). That failed our check, as it did no better between like cases than predicting no change. On Si its +1/0 levels were on average 0.31 eV too low (28%), and its 0/−1 levels 0.13 eV too high (12%). On SiC those of a C adatom over a second-layer C, which may not be the measured centre, were 2.01 eV too high (62%). On the hollow site, which was tried afterwards, its +1/0 level was 0.43 eV too low (13%), and its 0/−1 level 0.92 eV too high (28%). Against 46 measured levels of main-group defects in bulk crystals, placed in the middle of such stacks' channels, HSE06 gave a value for 43, and was 0.13 eV off on average (7% of the gap). That missed our marks, but beat predicting no change between like cases. Against 24 measured levels of transition metals placed likewise, HSE06 was 0.18 eV off on average (13% of the gap). That passed our check. Against 9 measured levels in insulators, which are less surely assigned, HSE06 gave a value for 7, and was 0.54 eV off on average (8% of the insulator's calculated gap), mostly too low. That missed our marks, but beat predicting no change between like cases. Against 36 measured valence offsets at insulators, HSE06 was 0.73 eV off on average (36% of their size), mostly too low. That missed our marks, but beat predicting no change between like cases. HSE06's isotropic hyperfine couplings were a median of 22% from 9 measured ones. That missed our marks, but beat predicting no change between like cases."], "members": [{"member": "0.7 Å into the GaN from interface 2, the N face, (000-1), of GaN under SiO₂ (at N11, which was bonded to three Ga and one Si)", "note": "In HSE06's charge +3, +2 and +1 a neighbouring O has moved into the vacant site and left its own, which makes another defect. So a level between such a charge and another joins two different defects. In HSE06 these atoms have left their sites in the clean stack, by up to 1.8 Å: in charge +3, O255. The energies and levels of such a charge include that rearrangement. In charge 0 the atoms ended in different forms in HSE06 and r²SCAN, so part of their difference is one of structure.", "HSE06": 3.61, "HISS": 4.07, "TASK": 3.25, "r²SCAN": 3.02}, {"member": "3.2 Å into the GaN from interface 2, the N face, (000-1), of GaN under SiO₂ (at N39, which was bonded to four Ga)", "HSE06": 2.96, "HISS": 3.44, "TASK": 2.52, "r²SCAN": 2.34}], "agreement": {"margin": 0.05, "HISS against HSE06": {"on_each_member's_sign": {"agree": 2, "disagree": 0}, "on_each_pair's_order": {"agree": 1, "disagree": 0}, "mean_difference": 0.47, "mean_absolute_difference_as_percent_of_the_mean_size": 14.3, "mean_absolute_difference_in_changes_between_members_as_percent_of_their_mean_size": 3.1}, "TASK against HSE06": {"on_each_member's_sign": {"agree": 2, "disagree": 0}, "on_each_pair's_order": {"agree": 1, "disagree": 0}, "mean_difference": -0.4, "mean_absolute_difference_as_percent_of_the_mean_size": 12.2, "mean_absolute_difference_in_changes_between_members_as_percent_of_their_mean_size": 12.3}, "r²SCAN against HSE06": {"on_each_member's_sign": {"agree": 2, "disagree": 0}, "on_each_pair's_order": {"agree": 1, "disagree": 0}, "mean_difference": -0.605, "mean_absolute_difference_as_percent_of_the_mean_size": 18.4, "mean_absolute_difference_in_changes_between_members_as_percent_of_their_mean_size": 4.6}}}, {"quantity": "the level 0/−1, in eV over the valence edge of GaN", "methods_and_checks": ["Plane-wave PAW DFT, with waves that fade out about a cutoff of 510 eV and end at 561, the one k-point (¼, ¼, ¼) and 0.01 eV of Gaussian smearing. The meta-GGA r²SCAN and the screened hybrid HSE06 each relaxed all the atoms, at a fixed lattice. Each cell is a periodic stack of 200 to 350 atoms or so, and a charge's images are corrected for in a model of layered dielectrics. Each charge has the lowest form that a search found near that site with the charge kept at the defect. Where a level lies outside the stack's gap, one of its charges is only metastable, and may lie several eV over a form that gives its carrier to the bands. A layer's band edges are calculated apart, in the same functional on a k-mesh, and lined up by the potential at its inner atoms. They are the bulk material's, and lack a thin layer's confinement, though a monolayer's are those of the lone sheet. A crystal's have r²SCAN's shift from spin–orbit coupling, which nothing else has, and a glass's lie in the tails of its bands. Against 10 measured levels of dangling bonds at Si and SiC under SiO₂, HSE06 was 0.58 eV off on average (28% of the gap). That failed our check, as it did no better between like cases than predicting no change. On Si its +1/0 levels were on average 0.31 eV too low (28%), and its 0/−1 levels 0.13 eV too high (12%). On SiC those of a C adatom over a second-layer C, which may not be the measured centre, were 2.01 eV too high (62%). On the hollow site, which was tried afterwards, its +1/0 level was 0.43 eV too low (13%), and its 0/−1 level 0.92 eV too high (28%). Against 46 measured levels of main-group defects in bulk crystals, placed in the middle of such stacks' channels, HSE06 gave a value for 43, and was 0.13 eV off on average (7% of the gap). That missed our marks, but beat predicting no change between like cases. Against 24 measured levels of transition metals placed likewise, HSE06 was 0.18 eV off on average (13% of the gap). That passed our check. Against 9 measured levels in insulators, which are less surely assigned, HSE06 gave a value for 7, and was 0.54 eV off on average (8% of the insulator's calculated gap), mostly too low. That missed our marks, but beat predicting no change between like cases. Against 36 measured valence offsets at insulators, HSE06 was 0.73 eV off on average (36% of their size), mostly too low. That missed our marks, but beat predicting no change between like cases. HSE06's isotropic hyperfine couplings were a median of 22% from 9 measured ones. That missed our marks, but beat predicting no change between like cases."], "members": [{"member": "0.7 Å into the GaN from interface 2, the N face, (000-1), of GaN under SiO₂ (at N11, which was bonded to three Ga and one Si)", "note": "In HSE06 these two charges are never the lowest together. In HSE06's charge +3, +2 and +1 a neighbouring O has moved into the vacant site and left its own, which makes another defect. So a level between such a charge and another joins two different defects. In HSE06 these atoms have left their sites in the clean stack, by up to 1.8 Å: in charge +3, O255. The energies and levels of such a charge include that rearrangement. In charge 0 the atoms ended in different forms in HSE06 and r²SCAN, so part of their difference is one of structure.", "HSE06": 2.85, "HISS": 3.3, "TASK": 2.46, "r²SCAN": 2.32}, {"member": "3.2 Å into the GaN from interface 2, the N face, (000-1), of GaN under SiO₂ (at N39, which was bonded to four Ga)", "note": "In HSE06 these two charges are never the lowest together.", "HSE06": 2.96, "HISS": 3.43, "TASK": 2.51, "r²SCAN": 2.38}, {"member": "5.9 Å into the GaN from interface 2, the N face, (000-1), of GaN under SiO₂ (at N71, which was bonded to four Ga)", "HSE06": 3.06, "HISS": 3.55, "TASK": 2.58, "r²SCAN": 2.49}], "agreement": {"margin": 0.05, "HISS against HSE06": {"on_each_member's_sign": {"agree": 3, "disagree": 0}, "on_each_pair's_order": {"agree": 3, "disagree": 0}, "mean_difference": 0.47, "mean_absolute_difference_as_percent_of_the_mean_size": 15.9, "mean_absolute_difference_in_changes_between_members_as_percent_of_their_mean_size": 19.0}, "TASK against HSE06": {"on_each_member's_sign": {"agree": 3, "disagree": 0}, "on_each_pair's_order": {"agree": 2, "disagree": 0, "too_close_to_tell": 1}, "mean_difference": -0.44, "mean_absolute_difference_as_percent_of_the_mean_size": 14.9, "mean_absolute_difference_in_changes_between_members_as_percent_of_their_mean_size": 42.9}, "r²SCAN against HSE06": {"on_each_member's_sign": {"agree": 3, "disagree": 0}, "on_each_pair's_order": {"agree": 3, "disagree": 0}, "mean_difference": -0.56, "mean_absolute_difference_as_percent_of_the_mean_size": 18.9, "mean_absolute_difference_in_changes_between_members_as_percent_of_their_mean_size": 23.8}}}, {"quantity": "the formation energy of charge +3, in eV, with atoms exchanged with their elements and the Fermi level at the valence edge of GaN", "methods_and_checks": ["Plane-wave PAW DFT, with waves that fade out about a cutoff of 510 eV and end at 561, the one k-point (¼, ¼, ¼) and 0.01 eV of Gaussian smearing. The meta-GGA r²SCAN and the screened hybrid HSE06 each relaxed all the atoms, at a fixed lattice. Each cell is a periodic stack of 200 to 350 atoms or so, and a charge's images are corrected for in a model of layered dielectrics. Each charge has the lowest form that a search found near that site with the charge kept at the defect. Where a level lies outside the stack's gap, one of its charges is only metastable, and may lie several eV over a form that gives its carrier to the bands. A layer's band edges are calculated apart, in the same functional on a k-mesh, and lined up by the potential at its inner atoms. They are the bulk material's, and lack a thin layer's confinement, though a monolayer's are those of the lone sheet. A crystal's have r²SCAN's shift from spin–orbit coupling, which nothing else has, and a glass's lie in the tails of its bands. Against 10 measured levels of dangling bonds at Si and SiC under SiO₂, HSE06 was 0.58 eV off on average (28% of the gap). That failed our check, as it did no better between like cases than predicting no change. On Si its +1/0 levels were on average 0.31 eV too low (28%), and its 0/−1 levels 0.13 eV too high (12%). On SiC those of a C adatom over a second-layer C, which may not be the measured centre, were 2.01 eV too high (62%). On the hollow site, which was tried afterwards, its +1/0 level was 0.43 eV too low (13%), and its 0/−1 level 0.92 eV too high (28%). Against 46 measured levels of main-group defects in bulk crystals, placed in the middle of such stacks' channels, HSE06 gave a value for 43, and was 0.13 eV off on average (7% of the gap). That missed our marks, but beat predicting no change between like cases. Against 24 measured levels of transition metals placed likewise, HSE06 was 0.18 eV off on average (13% of the gap). That passed our check. Against 9 measured levels in insulators, which are less surely assigned, HSE06 gave a value for 7, and was 0.54 eV off on average (8% of the insulator's calculated gap), mostly too low. That missed our marks, but beat predicting no change between like cases. Against 36 measured valence offsets at insulators, HSE06 was 0.73 eV off on average (36% of their size), mostly too low. That missed our marks, but beat predicting no change between like cases. HSE06's isotropic hyperfine couplings were a median of 22% from 9 measured ones. That missed our marks, but beat predicting no change between like cases."], "members": [{"member": "0.7 Å into the GaN from interface 2, the N face, (000-1), of GaN under SiO₂ (at N11, which was bonded to three Ga and one Si)", "note": "In HSE06's charge +3, +2 and +1 a neighbouring O has moved into the vacant site and left its own, which makes another defect. So a level between such a charge and another joins two different defects. In HSE06 these atoms have left their sites in the clean stack, by up to 1.8 Å: in charge +3, O255. The energies and levels of such a charge include that rearrangement. In charge 0 the atoms ended in different forms in HSE06 and r²SCAN, so part of their difference is one of structure.", "HSE06": -2.55, "HISS": -3.14, "r²SCAN": -0.7}, {"member": "3.2 Å into the GaN from interface 2, the N face, (000-1), of GaN under SiO₂ (at N39, which was bonded to four Ga)", "HSE06": -0.31, "HISS": -1.01, "r²SCAN": 1.61}, {"member": "5.9 Å into the GaN from interface 2, the N face, (000-1), of GaN under SiO₂ (at N71, which was bonded to four Ga)", "r²SCAN": 2.31}]}, {"quantity": "the formation energy of charge +2, in eV, with atoms exchanged with their elements and the Fermi level at the valence edge of GaN", "methods_and_checks": ["Plane-wave PAW DFT, with waves that fade out about a cutoff of 510 eV and end at 561, the one k-point (¼, ¼, ¼) and 0.01 eV of Gaussian smearing. The meta-GGA r²SCAN and the screened hybrid HSE06 each relaxed all the atoms, at a fixed lattice. Each cell is a periodic stack of 200 to 350 atoms or so, and a charge's images are corrected for in a model of layered dielectrics. Each charge has the lowest form that a search found near that site with the charge kept at the defect. Where a level lies outside the stack's gap, one of its charges is only metastable, and may lie several eV over a form that gives its carrier to the bands. A layer's band edges are calculated apart, in the same functional on a k-mesh, and lined up by the potential at its inner atoms. They are the bulk material's, and lack a thin layer's confinement, though a monolayer's are those of the lone sheet. A crystal's have r²SCAN's shift from spin–orbit coupling, which nothing else has, and a glass's lie in the tails of its bands. Against 10 measured levels of dangling bonds at Si and SiC under SiO₂, HSE06 was 0.58 eV off on average (28% of the gap). That failed our check, as it did no better between like cases than predicting no change. On Si its +1/0 levels were on average 0.31 eV too low (28%), and its 0/−1 levels 0.13 eV too high (12%). On SiC those of a C adatom over a second-layer C, which may not be the measured centre, were 2.01 eV too high (62%). On the hollow site, which was tried afterwards, its +1/0 level was 0.43 eV too low (13%), and its 0/−1 level 0.92 eV too high (28%). Against 46 measured levels of main-group defects in bulk crystals, placed in the middle of such stacks' channels, HSE06 gave a value for 43, and was 0.13 eV off on average (7% of the gap). That missed our marks, but beat predicting no change between like cases. Against 24 measured levels of transition metals placed likewise, HSE06 was 0.18 eV off on average (13% of the gap). That passed our check. Against 9 measured levels in insulators, which are less surely assigned, HSE06 gave a value for 7, and was 0.54 eV off on average (8% of the insulator's calculated gap), mostly too low. That missed our marks, but beat predicting no change between like cases. Against 36 measured valence offsets at insulators, HSE06 was 0.73 eV off on average (36% of their size), mostly too low. That missed our marks, but beat predicting no change between like cases. HSE06's isotropic hyperfine couplings were a median of 22% from 9 measured ones. That missed our marks, but beat predicting no change between like cases."], "members": [{"member": "0.7 Å into the GaN from interface 2, the N face, (000-1), of GaN under SiO₂ (at N11, which was bonded to three Ga and one Si)", "note": "In HSE06's charge +3, +2 and +1 a neighbouring O has moved into the vacant site and left its own, which makes another defect. So a level between such a charge and another joins two different defects. In HSE06 these atoms have left their sites in the clean stack, by up to 1.8 Å: in charge +3, O255. The energies and levels of such a charge include that rearrangement. In charge 0 the atoms ended in different forms in HSE06 and r²SCAN, so part of their difference is one of structure.", "HSE06": -0.32, "HISS": -0.54, "r²SCAN": 0.9}, {"member": "3.2 Å into the GaN from interface 2, the N face, (000-1), of GaN under SiO₂ (at N39, which was bonded to four Ga)", "HSE06": 0.38, "HISS": 0.05, "r²SCAN": 1.7}, {"member": "5.9 Å into the GaN from interface 2, the N face, (000-1), of GaN under SiO₂ (at N71, which was bonded to four Ga)", "HSE06": 0.82, "HISS": 0.45, "r²SCAN": 2.09}], "agreement": {"margin": 0.05, "all methods": {"on_each_member's_sign": {"agree": 1, "disagree": 1, "too_close_to_tell": 1}, "on_each_pair's_order": {"agree": 3, "disagree": 0}}, "HISS against HSE06": {"on_each_member's_sign": {"agree": 2, "disagree": 0, "too_close_to_tell": 1}, "on_each_pair's_order": {"agree": 3, "disagree": 0}, "mean_difference": -0.307, "mean_absolute_difference_as_percent_of_the_mean_size": 60.5, "mean_absolute_difference_in_changes_between_members_as_percent_of_their_mean_size": 13.2}, "r²SCAN against HSE06": {"on_each_member's_sign": {"agree": 2, "disagree": 1}, "on_each_pair's_order": {"agree": 3, "disagree": 0}, "mean_difference": 1.27, "mean_absolute_difference_as_percent_of_the_mean_size": 250.7, "mean_absolute_difference_in_changes_between_members_as_percent_of_their_mean_size": 8.8}}}, {"quantity": "the formation energy of charge +1, in eV, with atoms exchanged with their elements and the Fermi level at the valence edge of GaN", "methods_and_checks": ["Plane-wave PAW DFT, with waves that fade out about a cutoff of 510 eV and end at 561, the one k-point (¼, ¼, ¼) and 0.01 eV of Gaussian smearing. The meta-GGA r²SCAN and the screened hybrid HSE06 each relaxed all the atoms, at a fixed lattice. Each cell is a periodic stack of 200 to 350 atoms or so, and a charge's images are corrected for in a model of layered dielectrics. Each charge has the lowest form that a search found near that site with the charge kept at the defect. Where a level lies outside the stack's gap, one of its charges is only metastable, and may lie several eV over a form that gives its carrier to the bands. A layer's band edges are calculated apart, in the same functional on a k-mesh, and lined up by the potential at its inner atoms. They are the bulk material's, and lack a thin layer's confinement, though a monolayer's are those of the lone sheet. A crystal's have r²SCAN's shift from spin–orbit coupling, which nothing else has, and a glass's lie in the tails of its bands. Against 10 measured levels of dangling bonds at Si and SiC under SiO₂, HSE06 was 0.58 eV off on average (28% of the gap). That failed our check, as it did no better between like cases than predicting no change. On Si its +1/0 levels were on average 0.31 eV too low (28%), and its 0/−1 levels 0.13 eV too high (12%). On SiC those of a C adatom over a second-layer C, which may not be the measured centre, were 2.01 eV too high (62%). On the hollow site, which was tried afterwards, its +1/0 level was 0.43 eV too low (13%), and its 0/−1 level 0.92 eV too high (28%). Against 46 measured levels of main-group defects in bulk crystals, placed in the middle of such stacks' channels, HSE06 gave a value for 43, and was 0.13 eV off on average (7% of the gap). That missed our marks, but beat predicting no change between like cases. Against 24 measured levels of transition metals placed likewise, HSE06 was 0.18 eV off on average (13% of the gap). That passed our check. Against 9 measured levels in insulators, which are less surely assigned, HSE06 gave a value for 7, and was 0.54 eV off on average (8% of the insulator's calculated gap), mostly too low. That missed our marks, but beat predicting no change between like cases. Against 36 measured valence offsets at insulators, HSE06 was 0.73 eV off on average (36% of their size), mostly too low. That missed our marks, but beat predicting no change between like cases. HSE06's isotropic hyperfine couplings were a median of 22% from 9 measured ones. That missed our marks, but beat predicting no change between like cases."], "members": [{"member": "0.7 Å into the GaN from interface 2, the N face, (000-1), of GaN under SiO₂ (at N11, which was bonded to three Ga and one Si)", "note": "In HSE06's charge +3, +2 and +1 a neighbouring O has moved into the vacant site and left its own, which makes another defect. So a level between such a charge and another joins two different defects. In HSE06 these atoms have left their sites in the clean stack, by up to 1.8 Å: in charge +3, O255. The energies and levels of such a charge include that rearrangement. In charge 0 the atoms ended in different forms in HSE06 and r²SCAN, so part of their difference is one of structure.", "HSE06": -0.02, "HISS": -0.03, "r²SCAN": 0.71}, {"member": "3.2 Å into the GaN from interface 2, the N face, (000-1), of GaN under SiO₂ (at N39, which was bonded to four Ga)", "HSE06": 0.88, "HISS": 0.92, "r²SCAN": 1.65}, {"member": "5.9 Å into the GaN from interface 2, the N face, (000-1), of GaN under SiO₂ (at N71, which was bonded to four Ga)", "HSE06": 1.16, "HISS": 1.18, "r²SCAN": 1.91}], "agreement": {"margin": 0.05, "all methods": {"on_each_member's_sign": {"agree": 2, "disagree": 0, "too_close_to_tell": 1}, "on_each_pair's_order": {"agree": 3, "disagree": 0}}, "HISS against HSE06": {"on_each_member's_sign": {"agree": 2, "disagree": 0, "too_close_to_tell": 1}, "on_each_pair's_order": {"agree": 3, "disagree": 0}, "mean_difference": 0.0167, "mean_absolute_difference_as_percent_of_the_mean_size": 3.4, "mean_absolute_difference_in_changes_between_members_as_percent_of_their_mean_size": 4.2}, "r²SCAN against HSE06": {"on_each_member's_sign": {"agree": 2, "disagree": 0, "too_close_to_tell": 1}, "on_each_pair's_order": {"agree": 3, "disagree": 0}, "mean_difference": 0.75, "mean_absolute_difference_as_percent_of_the_mean_size": 109.2, "mean_absolute_difference_in_changes_between_members_as_percent_of_their_mean_size": 3.4}}}, {"quantity": "the formation energy of charge 0, in eV, with atoms exchanged with their elements", "methods_and_checks": ["Plane-wave PAW DFT, with waves that fade out about a cutoff of 510 eV and end at 561, the one k-point (¼, ¼, ¼) and 0.01 eV of Gaussian smearing. The meta-GGA r²SCAN and the screened hybrid HSE06 each relaxed all the atoms, at a fixed lattice. Each cell is a periodic stack of 200 to 350 atoms or so, and a charge's images are corrected for in a model of layered dielectrics. Each charge has the lowest form that a search found near that site with the charge kept at the defect. Where a level lies outside the stack's gap, one of its charges is only metastable, and may lie several eV over a form that gives its carrier to the bands. A layer's band edges are calculated apart, in the same functional on a k-mesh, and lined up by the potential at its inner atoms. They are the bulk material's, and lack a thin layer's confinement, though a monolayer's are those of the lone sheet. A crystal's have r²SCAN's shift from spin–orbit coupling, which nothing else has, and a glass's lie in the tails of its bands. Against 10 measured levels of dangling bonds at Si and SiC under SiO₂, HSE06 was 0.58 eV off on average (28% of the gap). That failed our check, as it did no better between like cases than predicting no change. On Si its +1/0 levels were on average 0.31 eV too low (28%), and its 0/−1 levels 0.13 eV too high (12%). On SiC those of a C adatom over a second-layer C, which may not be the measured centre, were 2.01 eV too high (62%). On the hollow site, which was tried afterwards, its +1/0 level was 0.43 eV too low (13%), and its 0/−1 level 0.92 eV too high (28%). Against 46 measured levels of main-group defects in bulk crystals, placed in the middle of such stacks' channels, HSE06 gave a value for 43, and was 0.13 eV off on average (7% of the gap). That missed our marks, but beat predicting no change between like cases. Against 24 measured levels of transition metals placed likewise, HSE06 was 0.18 eV off on average (13% of the gap). That passed our check. Against 9 measured levels in insulators, which are less surely assigned, HSE06 gave a value for 7, and was 0.54 eV off on average (8% of the insulator's calculated gap), mostly too low. That missed our marks, but beat predicting no change between like cases. Against 36 measured valence offsets at insulators, HSE06 was 0.73 eV off on average (36% of their size), mostly too low. That missed our marks, but beat predicting no change between like cases. HSE06's isotropic hyperfine couplings were a median of 22% from 9 measured ones. That missed our marks, but beat predicting no change between like cases."], "members": [{"member": "0.7 Å into the GaN from interface 2, the N face, (000-1), of GaN under SiO₂ (at N11, which was bonded to three Ga and one Si)", "note": "In HSE06's charge +3, +2 and +1 a neighbouring O has moved into the vacant site and left its own, which makes another defect. So a level between such a charge and another joins two different defects. In HSE06 these atoms have left their sites in the clean stack, by up to 1.8 Å: in charge +3, O255. The energies and levels of such a charge include that rearrangement. In charge 0 the atoms ended in different forms in HSE06 and r²SCAN, so part of their difference is one of structure.", "HSE06": 4.36, "HISS": 4.82, "r²SCAN": 4.43}, {"member": "3.2 Å into the GaN from interface 2, the N face, (000-1), of GaN under SiO₂ (at N39, which was bonded to four Ga)", "HSE06": 3.85, "HISS": 4.37, "r²SCAN": 3.95}, {"member": "5.9 Å into the GaN from interface 2, the N face, (000-1), of GaN under SiO₂ (at N71, which was bonded to four Ga)", "HSE06": 4.07, "HISS": 4.6, "r²SCAN": 4.16}], "agreement": {"margin": 0.05, "all methods": {"on_each_member's_sign": {"agree": 3, "disagree": 0}, "on_each_pair's_order": {"agree": 3, "disagree": 0}}, "HISS against HSE06": {"on_each_member's_sign": {"agree": 3, "disagree": 0}, "on_each_pair's_order": {"agree": 3, "disagree": 0}, "mean_difference": 0.503, "mean_absolute_difference_as_percent_of_the_mean_size": 12.3, "mean_absolute_difference_in_changes_between_members_as_percent_of_their_mean_size": 13.7}, "r²SCAN against HSE06": {"on_each_member's_sign": {"agree": 3, "disagree": 0}, "on_each_pair's_order": {"agree": 3, "disagree": 0}, "mean_difference": 0.0867, "mean_absolute_difference_as_percent_of_the_mean_size": 2.1, "mean_absolute_difference_in_changes_between_members_as_percent_of_their_mean_size": 5.9}}}, {"quantity": "the formation energy of charge −1, in eV, with atoms exchanged with their elements and the Fermi level at the valence edge of GaN", "methods_and_checks": ["Plane-wave PAW DFT, with waves that fade out about a cutoff of 510 eV and end at 561, the one k-point (¼, ¼, ¼) and 0.01 eV of Gaussian smearing. The meta-GGA r²SCAN and the screened hybrid HSE06 each relaxed all the atoms, at a fixed lattice. Each cell is a periodic stack of 200 to 350 atoms or so, and a charge's images are corrected for in a model of layered dielectrics. Each charge has the lowest form that a search found near that site with the charge kept at the defect. Where a level lies outside the stack's gap, one of its charges is only metastable, and may lie several eV over a form that gives its carrier to the bands. A layer's band edges are calculated apart, in the same functional on a k-mesh, and lined up by the potential at its inner atoms. They are the bulk material's, and lack a thin layer's confinement, though a monolayer's are those of the lone sheet. A crystal's have r²SCAN's shift from spin–orbit coupling, which nothing else has, and a glass's lie in the tails of its bands. Against 10 measured levels of dangling bonds at Si and SiC under SiO₂, HSE06 was 0.58 eV off on average (28% of the gap). That failed our check, as it did no better between like cases than predicting no change. On Si its +1/0 levels were on average 0.31 eV too low (28%), and its 0/−1 levels 0.13 eV too high (12%). On SiC those of a C adatom over a second-layer C, which may not be the measured centre, were 2.01 eV too high (62%). On the hollow site, which was tried afterwards, its +1/0 level was 0.43 eV too low (13%), and its 0/−1 level 0.92 eV too high (28%). Against 46 measured levels of main-group defects in bulk crystals, placed in the middle of such stacks' channels, HSE06 gave a value for 43, and was 0.13 eV off on average (7% of the gap). That missed our marks, but beat predicting no change between like cases. Against 24 measured levels of transition metals placed likewise, HSE06 was 0.18 eV off on average (13% of the gap). That passed our check. Against 9 measured levels in insulators, which are less surely assigned, HSE06 gave a value for 7, and was 0.54 eV off on average (8% of the insulator's calculated gap), mostly too low. That missed our marks, but beat predicting no change between like cases. Against 36 measured valence offsets at insulators, HSE06 was 0.73 eV off on average (36% of their size), mostly too low. That missed our marks, but beat predicting no change between like cases. HSE06's isotropic hyperfine couplings were a median of 22% from 9 measured ones. That missed our marks, but beat predicting no change between like cases."], "members": [{"member": "0.7 Å into the GaN from interface 2, the N face, (000-1), of GaN under SiO₂ (at N11, which was bonded to three Ga and one Si)", "note": "In HSE06's charge +3, +2 and +1 a neighbouring O has moved into the vacant site and left its own, which makes another defect. So a level between such a charge and another joins two different defects. In HSE06 these atoms have left their sites in the clean stack, by up to 1.8 Å: in charge +3, O255. The energies and levels of such a charge include that rearrangement. In charge 0 the atoms ended in different forms in HSE06 and r²SCAN, so part of their difference is one of structure.", "HSE06": 7.21, "HISS": 8.12, "r²SCAN": 6.75}, {"member": "3.2 Å into the GaN from interface 2, the N face, (000-1), of GaN under SiO₂ (at N39, which was bonded to four Ga)", "HSE06": 6.81, "HISS": 7.8, "r²SCAN": 6.33}, {"member": "5.9 Å into the GaN from interface 2, the N face, (000-1), of GaN under SiO₂ (at N71, which was bonded to four Ga)", "HSE06": 7.14, "HISS": 8.15, "r²SCAN": 6.65}], "agreement": {"margin": 0.05, "all methods": {"on_each_member's_sign": {"agree": 3, "disagree": 0}, "on_each_pair's_order": {"agree": 2, "disagree": 0, "too_close_to_tell": 1}}, "HISS against HSE06": {"on_each_member's_sign": {"agree": 3, "disagree": 0}, "on_each_pair's_order": {"agree": 2, "disagree": 0, "too_close_to_tell": 1}, "mean_difference": 0.97, "mean_absolute_difference_as_percent_of_the_mean_size": 13.8, "mean_absolute_difference_in_changes_between_members_as_percent_of_their_mean_size": 25.0}, "r²SCAN against HSE06": {"on_each_member's_sign": {"agree": 3, "disagree": 0}, "on_each_pair's_order": {"agree": 3, "disagree": 0}, "mean_difference": -0.477, "mean_absolute_difference_as_percent_of_the_mean_size": 6.8, "mean_absolute_difference_in_changes_between_members_as_percent_of_their_mean_size": 7.5}}}]}